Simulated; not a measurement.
{"formula": "Na3LiPb3O8", "space_group": "R-3m", "property": "refractive index and optical absorption", "method": {"name": "r²SCAN by independent particles, moved to HSE06's gap, without excitons, local fields, phonons or spin–orbit coupling", "program": "dft", "known_error": "In our tests on 54 crystals with direct gaps over 1.2 eV, it missed the refractive index measured below the gap by 3% on average, while Abbe numbers were about a quarter too high, and absorption near the edge was often only half the measured."}, "notes": ["If p, d or f levels of Pb form a band edge, spin–orbit coupling mixes them, which can brighten a weak or forbidden transition, though not one that parity forbids, and can shrink the spread between polarisations.", "The onsets share the error of HSE06's gap. In our tests on 150 semiconductors to which it gave 1 to 4 eV, HSE06 missed the measured gap by 0.3 eV on average, and was up to about 1 eV too narrow in ionic ones.", "The remaining notes are on the crystal's structure and ground state.", "The gap in r²SCAN is typically 20 to 30% too narrow, by our tests."], "structure": {"cell": {"a": 6.51, "c": 16.479}, "sites": [["Na", "9d", 0.5, 0, 0.5], ["Li", "3a", 0, 0, 0], ["Pb", "9e", 0.5, 0, 0], ["O", "6c", 0, 0, 0.2549], ["O", "18h", 0.1646, 0.8354, 0.5997]], "relaxed_in": "r²SCAN", "starting_structure": "a calculated one from the Alexandria database"}, "values": {"refractive_index_at_long_wavelengths": 2.02, "electronic_permittivity": 4.1, "refractive_index_at_589_nm": 2.13, "refractive_index_at_589_nm_by_polarisation": {"across c": 2.18, "along c": 2.03}, "birefringence_at_long_wavelengths": 0.137, "birefringence_at_589_nm": 0.15, "abbe_number": null, "onset_of_direct_absorption_at_1_per_μm_eV": 2.64, "onset_above_band_gap_eV": 0.49, "onset_of_direct_absorption_at_10_per_μm_eV": 3.52, "direct_absorption_at_589_nm_per_μm": 0, "efficiency_of_an_ideal_solar_cell_0.5_μm_thick_by_direct_absorption_percent": 8.5}, "ground_state": {"method": "r²SCAN", "program": "dft", "energy_above_hull_meV_per_atom": 60, "magnetic_order": "none"}, "notes_on_the_results": {"notes": ["Every transition is moved up by 0.90 eV, which makes the least direct gap 2.15 eV, as in HSE06. That is also its band gap.", "The transition across r²SCAN's least direct gap, at Γ, is forbidden or nearly so: its Kane energy 2|p|²/m is under 0.01 eV. The first transition at that point whose mean Kane energy is 1 eV or more lies 0.60 eV higher.", "Direct absorption that is under 1 per μm, but can still matter in a thick piece, begins at the least direct gap of 2.15 eV.", "Some polarisation reaches 1 per μm at 2.60 eV, and at 2.75 eV all of them do, a spread of 0.15 eV. By axis, it is first reached at 2.75 eV across c and 2.60 eV along c.", "Up to 9 eV, the mean ε₂, smoothed by 0.1 eV, has peaks of 2.9 at 5.2 eV, 6.6 at 7.0 eV and 6.3 at 8.6 eV.", "The mean index rises by 0.1336 from 656 to 486 nm, for an Abbe number of 8.5, which doesn't count, since the crystal absorbs at or near those wavelengths.", "Sunlight (AM1.5G) offers 11.5 mA/cm² above the band gap of 2.15 eV, of which a film 500 nm thick on a mirror, with no reflection at its front, absorbs 5.0. With only the radiative loss of a perfect absorber with that gap, a film's efficiency would be 8.5%."]}, "run_times": {"this_property": ["HSE06 single point (15 atoms, 4×4×4 k-mesh): 16 s on 16 vCPUs (Intel Xeon).", "r²SCAN single point with independent-particle optics (15 atoms, 108 k-points, 105 bands, k·p interpolation between the k-points): 57 s on 4 vCPUs (Intel Xeon).", "r²SCAN single point with independent-particle optics (15 atoms, 108 k-points, 1 k-point for the optics, 20 empty bands): 14 s on 4 vCPUs (Intel Xeon).", "Together these used 9.0 vCPU-minutes."]}}